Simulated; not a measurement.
{"formula": "Co2CrGe", "space_group": "Fm-3m", "property": "Bader charges", "method": {"name": "r²SCAN, with Bader's analysis of the density", "program": "our DFT code", "known_error": "In our tests on over 100 crystals, our DFT code's and VASP's mean charges of an element differed by 0.01 e in the median, and by about 0.3 e at most, in perchlorates, where our DFT code's match a calculation with all the electrons."}, "notes": ["A Bader charge is not an oxidation state: in a salt it's usually smaller, and in an alloy it also counts how the atoms share the space.", "Our own script averages the atoms' charges, and gives any maximum of the density on a bond between two like atoms of a non-metal or metalloid to those atoms.", "Electrons between the atoms, as in an electride, count as an atom's unless the density has a maximum there.", "The remaining notes are on the crystal's structure and ground state.", "r²SCAN can give a metal moments that are too large, or that the real one lacks, and can choose the wrong order."], "structure": {"cell": {"a": 5.688}, "sites": [["Co", "8c", 0.25, 0.25, 0.25], ["Cr", "4a", 0, 0, 0], ["Ge", "4b", 0.5, 0.5, 0.5]], "relaxed_in": "r²SCAN", "starting_structure": "a calculated one from the Open Quantum Materials Database"}, "values": {"mean_charges_e": {"Co": -0.33, "Cr": 0.77, "Ge": -0.12}, "mean_basin_volumes_Å3": {"Co": 11.5, "Cr": 9.7, "Ge": 13.3}}, "ground_state": {"method": "r²SCAN", "program": "our DFT code", "energy_above_hull_meV_per_atom": 0, "magnetic_order": "ferromagnetic"}, "run_times": {"this_property": ["Our DFT code, r²SCAN single point with Bader charges (4 atoms, 17×17×17 k-mesh, spin-polarised): 34 s on 4 vCPUs (AMD EPYC)."]}}